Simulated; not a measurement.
{"formula": "Pd2Au13", "space_group": "P-1", "property": "Bader charges", "method": {"name": "r²SCAN, with Bader's analysis of the density", "program": "our DFT code", "known_error": "In our tests on over 100 crystals, our DFT code's and VASP's mean charges of an element differed by 0.01 e in the median, and by about 0.3 e at most, in perchlorates, where our DFT code's match a calculation with all the electrons."}, "notes": ["A Bader charge is not an oxidation state: in a salt it's usually smaller, and in an alloy it also counts how the atoms share the space.", "Our own script averages the atoms' charges, and gives any maximum of the density on a bond between two like atoms of a non-metal or metalloid to those atoms.", "Electrons between the atoms, as in an electride, count as an atom's unless the density has a maximum there.", "The values leave out spin–orbit coupling."], "structure": {"cell": {"a": 4.995, "b": 7.101, "c": 7.674, "alpha": 72.05, "beta": 83.82, "gamma": 90.15}, "sites": [["Pd", "2i", 0.0678, 0.1339, 0.6004], ["Au", "1a", 0, 0, 0], ["Au", "2i", 0.1324, 0.2611, 0.2065], ["Au", "2i", 0.1991, 0.3981, 0.7998], ["Au", "2i", 0.2642, 0.5319, 0.4011], ["Au", "2i", 0.3329, 0.6659, 0.9987], ["Au", "2i", 0.396, 0.8032, 0.5964], ["Au", "2i", 0.4656, 0.9318, 0.2021]], "relaxed_in": "r²SCAN", "starting_structure": "a calculated one from the Alexandria database"}, "values": {"mean_charges_e": {"Pd": 0.08, "Au": -0.01}, "mean_basin_volumes_Å3": {"Pd": 15.5, "Au": 17.4}}, "ground_state": {"method": "r²SCAN", "program": "our DFT code", "energy_above_hull_meV_per_atom": 3, "magnetic_order": "none"}, "run_times": {"this_property": ["Our DFT code, r²SCAN single point with Bader charges (15 atoms, 360 k-points): 70 s on 16 vCPUs (Intel Xeon)."]}}